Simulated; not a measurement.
{"formula": "MgMn2RuC", "space_group": "P4/mmm", "property": "relaxed structure and formation energy", "method": {"name": "r²SCAN", "program": "dft", "known_error": "On magnetic metals in our tests, it missed measured formation enthalpies by 0.08 eV per atom and volumes by 2% on average. Its competing phases and elements may have used any of our builds. Put on one zero, their energies agreed within 0.13 meV per atom in nine of ten, but about one magnetic run in fifty ended in another state."}, "notes": ["A learned potential took the relaxation's first steps, and DFT finished it. No distortion of lower symmetry was looked for, except any that an order of spins or orbitals brings, so the crystal may be unstable against one.", "The hull is built from a list of measured and predicted phases of these elements, in the same method. Most of those were relaxed by a learned potential and then loosely by DFT, which in a few left the potential's cell as it was.", "In our tests the cohesive energies of 22 transition metals missed by 0.4 eV per atom on average, and a compound carries its elements' errors in proportion.", "The states at the Fermi level are averaged over about 0.1 eV.", "Our list of phases has no other structure of this formula, so none was compared.", "r²SCAN can give a metal moments that are too large, or that the real one lacks, and can choose the wrong order.", "r²SCAN's large moments on Mn made several metals' volumes over 5% too large in our tests."], "values": {"formation_energy_eV_per_atom": -0.115, "energy_above_hull_meV_per_atom": 0, "cohesive_energy_eV_per_atom": 4.53, "band_gap_eV": 0.0, "states_at_fermi_level_per_eV_per_atom": 0.31, "unenhanced_sommerfeld_coefficient_mJ_per_K2_per_mol_of_atoms": 0.74, "density_g_per_cm3": 6.24, "volume_Å3_per_atom": 13.15, "magnetic_order": "antiferromagnetic", "kind_of_order_is_decided_in_this_method": true, "net_moment_μB_per_formula_unit": 0.0, "dimensions_of_bonding": 3, "is_polar": false, "nearest_neighbours_Å": {"Ru–C": 2.01, "Mn–C": 2.02, "Mg–Mn": 2.85}, "neighbours": {"Mg": "8 Mn at 2.85 Å and 4 Ru at 2.86 Å [cuboctahedron]", "Mn": "2 C at 2.02 Å (180° apart), 4 Mg at 2.85 Å, 4 Ru at 2.85 Å and 4 Mn at 2.86 Å", "Ru": "2 C at 2.01 Å (180° apart), 8 Mn at 2.85 Å and 4 Mg at 2.86 Å", "C": "2 Ru at 2.01 Å and 4 Mn at 2.02 Å [CRu₂Mn₄ octahedron]"}, "lowest_mixture_of_other_formulas": [{"formula": "Mg3Ru2", "space_group": "P4_132", "share_of_atoms": 0.333, "formation_energy_eV_per_atom": -0.138, "structure_is_from": "the Materials Project"}, {"formula": "Mn2C", "space_group": "Pnnm", "share_of_atoms": 0.3, "formation_energy_eV_per_atom": -0.077, "structure_is_by_analogy": true}, {"formula": "Mn3Ru", "space_group": "P4/mmm", "share_of_atoms": 0.267, "formation_energy_eV_per_atom": -0.151, "structure_is_from": "our own calculations"}, {"formula": "C", "share_of_atoms": 0.1}], "energy_above_that_mixture_meV_per_atom": -6}, "structure": {"cell": {"a": 4.04, "c": 4.029}, "sites": [["Mg", "1a", 0, 0, 0], ["Mn", "2e", 0, 0.5, 0.5], ["Ru", "1c", 0.5, 0.5, 0], ["C", "1d", 0.5, 0.5, 0.5]], "relaxed_in": "r²SCAN", "before_relaxation": {"source": "a calculated one from the Alexandria database", "space_group": "P4/mmm", "cell": {"a": 3.985, "c": 4.058}, "sites": [["Mg", "1a", 0, 0, 0], ["Mn", "2e", 0, 0.5, 0.5], ["Ru", "1c", 0.5, 0.5, 0], ["C", "1d", 0.5, 0.5, 0.5]]}}, "notes_on_the_results": {"notes": ["The formation energy is relative to hcp Mg, antiferromagnetic δ-Mn (lower in r²SCAN than its usual form), hcp Ru and graphite."]}, "run_times": {"relaxation_and_ground_state": ["The learned potential PET-OMat, first guess at the structure, which DFT may not use (5 atoms): 14 s on 4 vCPUs (AMD EPYC).", "r²SCAN single point, 11 runs (spin-polarised): from 10 s (5 atoms, 768 k-points, light settings) to 50 s (10 atoms, 648 k-points) on 4 vCPUs (Intel Xeon), summing to 3.4 min.", "r²SCAN single point, 3 runs (spin-polarised): from 10 s (20 atoms, 192 k-points, light settings) to 19 s (10 atoms, 648 k-points) on 16 vCPUs (Intel Xeon), summing to 41 s.", "r²SCAN relaxation (5 atoms, 588 k-points, spin-polarised, 6 steps): 16 s on 4 vCPUs (Intel Xeon).", "r²SCAN relaxation, 2 runs (10 atoms, spin-polarised): 8 s (300 k-points, 6 steps) and 9 s (648 k-points, 4 steps) on 16 vCPUs (AMD EPYC).", "r²SCAN single point with band energies (10 atoms, 648 k-points, bands at 160 k-points, spin-polarised): 16 s on 16 vCPUs (Intel Xeon).", "Together these used 35 vCPU-minutes."]}}